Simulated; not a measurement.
{"formula": "C16H13BrO2", "space_group": "Cc", "property": "Bader charges", "method": {"name": "r²SCAN+rVV10, with Bader's analysis of the density", "program": "our DFT code", "known_error": "In our tests on over 100 crystals, our DFT code's and VASP's mean charges of an element differed by 0.01 e in the median, and by about 0.3 e at most, in perchlorates, where our DFT code's match a calculation with all the electrons."}, "notes": ["Sites are numbered by element in the order of the structure's list, and are given only where an element's atoms differ by 0.05 e or more.", "A Bader charge is not an oxidation state: in a salt it's usually smaller, and in an alloy it also counts how the atoms share the space.", "Our own script averages the atoms' charges, and gives any maximum of the density on a bond between two like atoms of a non-metal or metalloid to those atoms."], "caution": "The crystal's structure or ground state is in some doubt; see the notes after the results.", "structure": {"cell": {"a": 18.171, "b": 8.517, "c": 7.93, "beta": 98.39}, "sites": [["C", "4a", 0, 0.0006, 0], ["C", "4a", 0.0029, 0.2556, 0.145], ["C", "4a", 0.0086, 0.3714, 0.6885], ["C", "4a", 0.0745, 0.0134, 0.9919], ["C", "4a", 0.08, 0.2653, 0.1337], ["C", "4a", 0.115, 0.1472, 0.0596], ["C", "4a", 0.2361, 0.1447, 0.7397], ["C", "4a", 0.2682, 0.2615, 0.657], ["C", "4a", 0.2798, 0.023, 0.8235], ["C", "4a", 0.3393, 0.3615, 0.1428], ["C", "4a", 0.3467, 0.2692, 0.6552], ["C", "4a", 0.3545, 0.0182, 0.818], ["C", "4a", 0.3851, 0.39, 0.5838], ["C", "4a", 0.3897, 0.1378, 0.734], ["C", "4a", 0.4617, 0.3789, 0.5758], ["C", "4a", 0.4662, 0.1282, 0.7252], ["H", "4a", 0.0469, 0.3943, 0.5975], ["H", "4a", 0.0278, 0.2718, 0.7692], ["H", "4a", 0.1026, 0.0794, 0.4324], ["H", "4a", 0.1107, 0.3673, 0.186], ["H", "4a", 0.174, 0.1558, 0.0531], ["H", "4a", 0.1763, 0.1436, 0.7362], ["H", "4a", 0.2531, 0.0682, 0.3884], ["H", "4a", 0.2986, 0.4, 0.2226], ["H", "4a", 0.3198, 0.2561, 0.0724], ["H", "4a", 0.3887, 0.0761, 0.3782], ["H", "4a", 0.3922, 0.3382, 0.2238], ["H", "4a", 0.4534, 0.1523, 0.1187], ["H", "4a", 0.4687, 0.3994, 0.9471], ["O", "4a", 0.0057, 0.4965, 0.3004], ["O", "4a", 0.3498, 0.4776, 0.0174], ["Br", "4a", 0.1992, 0.3987, 0.5252]], "relaxed_in": "r²SCAN+rVV10", "starting_structure": "a measured one from the Crystallography Open Database"}, "values": {"mean_charges_e": {"C": 0.1, "H": 0.06, "O": -1.16, "Br": -0.07}, "charges_of_unlike_sites_e": {"C1": -0.04, "C2": 0.0, "C3": 0.43, "C4": -0.05, "C5": -0.03, "C6": -0.05, "C7": 0.01, "C8": -0.11, "C9": -0.04, "C10": 0.44, "C11": 0.02, "C12": -0.03, "C13": 0.58, "C14": -0.01, "C15": -0.01, "C16": 0.55}, "mean_basin_volumes_Å3": {"C": 10.0, "H": 6.2, "O": 12.9, "Br": 35.0}}, "ground_state": {"method": "r²SCAN+rVV10", "program": "our DFT code", "energy_above_hull_meV_per_atom": 231, "magnetic_order": "none"}, "notes_on_the_results": {"notes": ["The remaining notes are on the crystal's structure and ground state.", "Its volume ends 8% smaller than in the measured structure from which it began. The calculation leaves out thermal and zero-point expansion.", "In our tests on crystals of molecules, so narrow a gap in r²SCAN+rVV10 was typically 25 to 40% narrower than HSE06's, which may itself be too narrow."]}, "run_times": {"this_property": ["Our DFT code, r²SCAN+rVV10 single point with Bader charges (64 atoms, 75 k-points): 88 s on 16 vCPUs (Intel Xeon)."]}}